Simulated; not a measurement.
{"formula": "Ti2CN", "space_group": "R-3m", "property": "orbital make-up of the electronic states", "method": {"name": "r²SCAN, with Löwdin's projections of the states", "program": "our DFT code", "known_error": "In our tests on 61 crystals, our DFT code and VASP agreed within 0.05 eV on a centre and 1 point on a share nine times in ten, but another choice of orbitals often changes a share by 10 to 60% of itself, and typically moves a centre by 0.1 eV, or by 0.3 for an early metal's d and 0.7 for a metal's p."}, "notes": ["Our DFT code projects the states on free atoms' orbitals, made orthogonal by Löwdin's method, and our own script averages over energy, so counts and shares are approximate.", "A shell's centre is the mean energy of the middle 80% of its filled states, over all its element's atoms, and its marks are the means around their 10% and 90% points. Its count includes its share of the bonds, so a formally empty shell has one too.", "What a shell has below the lowest energy that is counted, as in the 2s bands of N, O and F, is left out, so its count can be short.", "Energies are from the Fermi level, and states are counted down to −12 eV. A shell may have gaps between its marks, so its centre is a mean and needn't be a level. Weight in a distant band can pull a mark far out, and the centre too.", "Densities of states are of both spins, and are converged to about 5%, except beside narrow peaks and in dips. Those at the Fermi level are averaged over about 0.1 eV, so beside a steep edge they take in its tail.", "The rest of the states lies in shells that aren't named, such as most elements' outer s, or in no orbital, as between the atoms. Most metals' empty p shells aren't projected on, so their neighbours' counts and shares take in part of that weight."], "caution": "The crystal's structure or ground state is in some doubt; see the notes after the results.", "values": {"filled_shells": {"Ti 3d": {"electrons_per_atom": 2.6, "centre_eV": -3.94, "lower_mark_eV": -7.6, "upper_mark_eV": -0.9}, "C 2p": {"electrons_per_atom": 3.4, "centre_eV": -3.75, "lower_mark_eV": -5.8, "upper_mark_eV": -2.2}, "N 2p": {"electrons_per_atom": 4.2, "centre_eV": -5.09, "lower_mark_eV": -6.5, "upper_mark_eV": -3.0}}, "states_at_the_fermi_level_per_eV_per_atom": 0.33, "mean_states_per_eV_per_atom_in_ranges_from_the_fermi_level": {"−1.5 to 0 eV": 0.17, "−0.3 to 0 eV": 0.29, "0 to 0.3 eV": 0.34, "0 to 1.5 eV": 0.48}, "shares_at_the_fermi_level_percent": {"Ti 3d": 81, "N 2p": 9, "C 2p": 8, "the rest": 2}, "states_at_the_fermi_level_per_eV_per_atom_of_its_element": {"Ti 3d": 0.54, "C 2p": 0.099, "N 2p": 0.12}}, "structure": {"cell": {"a": 3.023, "c": 14.855}, "sites": [["Ti", "6c", 0, 0, 0.2508], ["C", "3a", 0, 0, 0], ["N", "3b", 0, 0, 0.5]], "relaxed_in": "r²SCAN", "starting_structure": "a calculated one from the Materials Project"}, "ground_state": {"method": "r²SCAN", "program": "our DFT code", "energy_above_hull_meV_per_atom": 8, "magnetic_order": "none"}, "notes_on_the_results": {"notes": ["Within 1.5 eV of the Fermi level the density of states, per eV and atom and averaged over about 0.1 eV, is highest (0.78) at the upper end of that range. Within 1.5 eV of the Fermi level it is lowest (0.098) at the lower end of that range.", "The remaining notes are on the crystal's structure and ground state.", "The crystal lies 8 meV per atom above another structure of this formula, one from our own calculations in space group I4_1/amd."]}, "run_times": {"this_property": ["Our DFT code, r²SCAN single point with density of states (4 atoms, 14×14×14 k-mesh, 25×25×25 k-mesh for the density of states): 6 s on 16 vCPUs (AMD EPYC)."]}}